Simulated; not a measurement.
{"formula": "Ti3TaN4", "space_group": "Pm-3m", "property": "core-level shift in X-ray photoemission", "of": {"line": "Ta 4f", "reference": "tantalum, in space group 229"}, "method": {"name": "r²SCAN without spin–orbit coupling, with a core electron lifted to the Fermi level on one atom in a supercell of 64 atoms, and the valence electrons relaxed (ΔSCF). Our own script subtracts the reference crystal's result", "program": "VASP 6.6.1", "known_error": "In our tests on 43 lines of metals it missed the measured shifts by 0.3 eV on average, and Pd's and Pt's in intermetallics were about 0.6 too high."}, "notes": ["A positive shift is a higher binding energy than the reference's. The initial-state part is from the level's depth in the ground state, and the screening part is positive where the hole is screened less well than in the reference. Satellites, vibrations and surfaces are left out.", "The level's depth is from the crystal's own cell, and the screening part from two runs of the supercell with the same settings, with the hole and without. There the hole's atom is a species of its own, and the others may have softer PAW files.", "The reference was calculated at its measured structure."], "structure": {"cell": {"a": 4.28}, "sites": [["Ti", "3c", 0, 0.5, 0.5], ["Ta", "1a", 0, 0, 0], ["N", "1b", 0.5, 0.5, 0.5], ["N", "3d", 0.5, 0, 0]], "relaxed_in": "r²SCAN", "starting_structure": "an ordered model of a disordered alloy, made by putting other elements into a structure from the Materials Project or the Crystallography Open Database and relaxing it with the learned potential PET-OMat"}, "values": {"binding_energy_from_the_fermi_level_eV": 23.91, "binding_energy_shift_eV": 2.31, "initial_state_part_eV": 2.3, "screening_part_eV": 0.01, "counted_from": "the Fermi level", "reference_counted_from": "the Fermi level"}, "ground_state": {"method": "r²SCAN", "program": "our DFT code", "energy_above_hull_meV_per_atom": 64, "magnetic_order": "none"}, "run_times": {"this_property": ["VASP, r²SCAN ground state with its core levels, 2 runs: 19 s (1 atom, 23×23×23 k-mesh) and 34 s (8 atoms, 1,024 k-points) on 16 vCPUs (AMD EPYC).", "VASP, r²SCAN ΔSCF core-level binding energy from a ground state and a core-hole run, 2 runs: 5.0 min (27 atoms, 4×4×4 k-mesh) and 11 min (64 atoms, 54 k-points) on 16 vCPUs.", "Together these used 4.4 vCPU-hours.", "Its runs, timed or not, include those on its reference."]}}